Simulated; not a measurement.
{"formula": "TmPO4", "space_group": "I4_1/amd", "property": "relaxed structure and ground state", "method": {"name": "PBE", "program": "our DFT code", "in_general": "The crystal is relaxed with density functional theory in our DFT code, a plane-wave PAW code, using PBE, a GGA functional, with spin. DFT starts from a learned potential's guess (PET-MAD or PET-OMat) where that lies near the starting structure, and from the starting structure too where the guess goes far. A few collinear magnetic orders are tried wherever a moment survives, and the relaxation keeps the starting symmetry unless such an order lowers it. All this is at 0 K, for perfectly ordered crystals, without zero-point energy, spin–orbit coupling, a Hubbard U or long-range dispersion forces.", "caveats": ["Holding 4f in the core can leave false steps in formation energy against La and Lu, which keep it in the valence. We haven't measured them in PBE. A frozen 4f shell overstates the lanthanides' contraction. In our r²SCAN tests against measured cells, insulators' volumes were typically 2% too large with Pr or Nd and 1 to 2% too small with Dy to Tm, against 0.5% too large with Y, La or Lu.", "Our PAW files hold the 4f electrons of Tm in the core, as those of a trivalent ion, so its 4f moments and levels are left out unless a method treats that shell by name."]}, "notes": ["Tm is calculated as trivalent, with its 4f electrons held in the core, so their moment and levels are left out. Its PAW file is pslibrary's, regenerated by Quantum ESPRESSO 7.5's atomic code with an added f projector that was set by agreement with VASP.", "Holding 4f in the core can leave false steps in formation energy against La and Lu, which keep it in the valence. We haven't measured them in PBE. A frozen 4f shell overstates the lanthanides' contraction. In our r²SCAN tests against measured cells, insulators' volumes were typically 2% too large with Pr or Nd and 1 to 2% too small with Dy to Tm, against 0.5% too large with Y, La or Lu."], "structure": {"origin_choice": 2, "cell": {"a": 6.887, "c": 5.99}, "sites": [["Tm", "4a", 0, 0.75, 0.125], ["P", "4b", 0, 0.25, 0.375], ["O", "16h", 0, 0.0742, 0.2119]], "relaxed_in": "PBE", "starting_structure": "a measured one from the Crystallography Open Database", "before_relaxation": {"space_group": "I4_1/amd", "origin_choice": 2, "cell": {"a": 6.829, "c": 5.98}, "sites": [["Tm", "4a", 0, 0.75, 0.125], ["P", "4b", 0, 0.25, 0.375], ["O", "16h", 0, 0.072, 0.213]]}}, "values": {"volume_Å3_per_atom": 11.84, "density_g_per_cm3": 6.17, "formation_energy_eV_per_atom": -3.035, "band_gap_eV": 5.95, "least_direct_gap_eV": 5.95, "magnetic_order_without_4f_moments": "none"}, "measured": ["Measured at an unlisted temperature: a = 6.829 Å and c = 5.980 Å (Ni et al., American Mineralogist 80, 21, 1995; COD 9001659). The relaxed volume is 1.9% larger. In the measured cell, the relaxed fractional coordinates put every atom within 0.02 Å of its measured place."], "notes_on_the_results": {"notes": ["Relaxed TmPO₄: space group I4_1/amd, 12 atoms in the primitive cell, 11.84 Å³ per atom, 6.17 g/cm³", "Neighbours: Tm has 8 O (4 at 2.29 and 4 at 2.35 Å) [distorted TmO₈ triangular dodecahedron]. P has 4 O at 1.56 Å. O has 1 P at 1.56 Å and 2 Tm at 2.29 and 2.35 Å. The shortest Tm–Tm distance is 3.76 Å.", "Formation energy: −3.035 eV per atom, from hcp Tm (space group P6_3/mmc), black P (space group Cmce; measured enthalpies start from red P or else from white P, which lies higher) and O₂ molecules.", "Magnetism: no moments survive from a start with parallel spins. Tm's 4f moment is left out, since its 4f electrons are held in the core.", "Band gap (PBE): 5.95 eV, direct, at Γ."]}, "run_times": {"this_calculation": ["Our DFT code, PBE single point, 2 runs (12 atoms): 4 s (256 k-points) and 6 s (4×4×4 k-mesh, spin-polarised) on 4 vCPUs (AMD EPYC).", "Our DFT code, PBE relaxation (12 atoms, 4×4×4 k-mesh, 8 steps): 13 s on 4 vCPUs (AMD EPYC).", "Our DFT code, PBE single point with band energies, 3 runs (12 atoms, 4×4×4 k-mesh): from 2 s (bands at 9 k-points) to 4 s (bands at 60 k-points) on 4 vCPUs (AMD EPYC), summing to 8 s.", "Together these used 2.1 vCPU-minutes."]}}